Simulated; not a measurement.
{"formula": "LiHgSBr", "space_group": "Pmma", "property": "orbital make-up of the electronic states", "method": {"name": "r²SCAN+rVV10, with Löwdin's projections of the states", "program": "our DFT code", "known_error": "In our tests on 61 crystals, our DFT code and VASP agreed within 0.05 eV on a centre and 1 point on a share nine times in ten, but another choice of orbitals often changes a share by 10 to 60% of itself, and typically moves a centre by 0.1 eV, or by 0.3 for an early metal's d and 0.7 for a metal's p."}, "notes": ["Our DFT code projects the states on free atoms' orbitals, made orthogonal by Löwdin's method, and our own script averages over energy, so counts and shares are approximate.", "A shell's centre is the mean energy of the middle 80% of its filled states, over all its element's atoms, and its marks are the means around their 10% and 90% points. Its count includes its share of the bonds, so a formally empty shell has one too.", "Energies are from the valence-band top, and states are counted down to −17 eV. A shell may have gaps between its marks, so its centre is a mean and needn't be a level. Weight in a distant band can pull a mark far out, and the centre too.", "The shares of the highest filled and the lowest empty state are means over any states that are degenerate with them. Those within 0.3 eV can differ, since a flatter band nearby can outweigh that state.", "These states are calculated without spin–orbit coupling, which would split Br 4p and Hg 5d.", "The remaining notes are on the crystal's structure and ground state.", "The gap in r²SCAN+rVV10 is typically 20 to 30% too narrow, by our tests."], "caution": "Some of these results are doubtful; see the notes after them.", "values": {"filled_shells": {"Hg 5d": {"electrons_per_atom": 9.9, "centre_eV": -5.62, "lower_mark_eV": -6.4, "upper_mark_eV": -4.7}, "S 3p": {"electrons_per_atom": 4.9, "centre_eV": -1.63, "lower_mark_eV": null, "upper_mark_eV": -0.4}, "Br 4p": {"electrons_per_atom": 5.8, "centre_eV": -1.08, "lower_mark_eV": -2.7, "upper_mark_eV": -0.3}}, "shares_within_0.3_eV_of_the_valence_band_top_percent": {"Br 4p": 56, "S 3p": 34, "Hg 5d": 5, "the rest": 4}, "shares_within_0.3_eV_of_the_conduction_band_bottom_percent": {"S 3p": 29, "Hg 5d": 5, "Br 4p": 2, "the rest": 64}, "shares_of_the_highest_filled_state_percent": {"Br 4p": 67, "S 3p": 17, "Hg 5d": 8, "the rest": 8}, "shares_of_the_lowest_empty_state_percent": {"S 3p": 28, "Hg 5d": 6, "the rest": 66}}, "structure": {"cell": {"a": 10.081, "b": 4.377, "c": 9.202}, "sites": [["Li", "4i", 0.0912, 0, 0.283], ["Hg", "2b", 0, 0.5, 0], ["Hg", "2f", 0.25, 0.5, 0.7234], ["S", "4j", 0.0161, 0.5, 0.7441], ["Br", "2e", 0.25, 0, 0.0565], ["Br", "2e", 0.25, 0, 0.4872]], "relaxed_in": "r²SCAN+rVV10", "starting_structure": "a calculated one, made by putting other elements into a structure from the Materials Project or the Crystallography Open Database and relaxing it with the learned potential PET-OMat"}, "ground_state": {"method": "r²SCAN+rVV10", "program": "our DFT code", "energy_above_hull_meV_per_atom": 38, "magnetic_order": "none"}, "notes_on_the_results": {"notes": ["Part of S 3p lies far down, among the s bands, which pull its lower mark down to −5.0 eV, so that isn't given as a value.", "The rest of the states lies in shells that aren't named, such as most elements' outer s, or in no orbital, as between the atoms. At the conduction-band bottom it is so large that the named shells are a poor description. Most metals' empty p shells aren't projected on, so their neighbours' counts and shares take in part of that weight."]}, "run_times": {"this_property": ["Our DFT code, r²SCAN+rVV10 single point with density of states (16 atoms, 54 k-points, 468-point k-mesh for the density of states): 28 s on 16 vCPUs (Intel Xeon)."]}}